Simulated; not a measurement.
{"formula": "Lu2TlC", "space_group": "P6_3/mmc", "property": "relaxed structure and formation energy", "method": {"name": "r²SCAN", "program": "our DFT code", "known_error": "On alloys and other crystals with few anions or none in our tests, it missed measured formation enthalpies by 0.05 eV per atom and volumes by 1.5% on average. Its competing phases and elements may have used any of our builds. Put on one zero, their energies agreed within 0.13 meV per atom in nine of ten, but about one magnetic run in fifty ended in another state."}, "notes": ["A learned potential took the relaxation's first steps, and DFT finished it. No distortion of lower symmetry was looked for, except any that an order of spins or orbitals brings, so the crystal may be unstable against one.", "The hull is built from a list of measured and predicted phases of these elements, in the same method. Most of those were relaxed by a learned potential and then loosely by DFT, which in a few left the potential's cell as it was.", "Without spin–orbit coupling, which lowers free atoms of Tl, Pb, Bi and Po, the cohesive energy is too high.", "The states at the Fermi level are averaged over about 0.1 eV.", "The formation energy is relative to hcp Lu (ferromagnetic in r²SCAN, unlike the real metal; the moments lower that metal by about 25 meV per Lu atom), hcp Tl and graphite.", "Our list of phases has no other structure of this formula, so none was compared."], "structure": {"cell": {"a": 3.511, "c": 15.735}, "sites": [["Lu", "4f", "1/3", "2/3", 0.5824], ["Tl", "2c", "1/3", "2/3", 0.25], ["C", "2a", 0, 0, 0]], "relaxed_in": "r²SCAN", "before_relaxation": {"source": "a calculated one, made by putting other elements into a structure from the Materials Project or the Crystallography Open Database and relaxing it with the learned potential PET-OMat", "space_group": "P6_3/mmc", "cell": {"a": 3.541, "c": 15.707}, "sites": [["Lu", "4f", "1/3", "2/3", 0.5825], ["Tl", "2c", "1/3", "2/3", 0.25], ["C", "2a", 0, 0, 0]]}}, "values": {"formation_energy_eV_per_atom": -0.562, "energy_above_hull_meV_per_atom": 0, "cohesive_energy_eV_per_atom": 5.15, "band_gap_eV": 0.0, "states_at_fermi_level_per_eV_per_atom": 0.38, "unenhanced_sommerfeld_coefficient_mJ_per_K2_per_mol_of_atoms": 0.9, "density_g_per_cm3": 11.2, "volume_Å3_per_atom": 20.99, "magnetic_order": "none", "formation_energy_with_spin_orbit_eV_per_atom": -0.594, "band_gap_with_spin_orbit_eV": 0.0, "states_at_fermi_level_with_spin_orbit_per_eV_per_atom": null, "dimensions_of_bonding": 3, "is_polar": false, "nearest_neighbours_Å": {"Lu–C": 2.41, "Lu–Tl": 3.33}, "neighbours": {"Lu": "3 C at 2.41 Å, 9 Lu (3 at 3.29 and 6 at 3.51 Å) and 3 Tl at 3.33 Å", "Tl": "6 Lu at 3.33 Å and 6 Tl at 3.51 Å [anticuboctahedron]", "C": "6 Lu at 2.41 Å [CLu₆ octahedron, angles 86 to 94°]"}, "lowest_mixture_of_other_formulas": [{"formula": "Lu3TlC", "space_group": "Pm-3m", "share_of_atoms": 0.735, "formation_energy_eV_per_atom": -0.645, "structure_is_from": "the Materials Project"}, {"formula": "Lu4C7", "space_group": "P2_1/c", "share_of_atoms": 0.162, "formation_energy_eV_per_atom": -0.452, "structure_is_from": "the Materials Project"}, {"formula": "Tl", "share_of_atoms": 0.103}], "energy_above_that_mixture_meV_per_atom": -15}, "notes_on_the_results": {"notes": ["The values with spin–orbit coupling rest on a further run, with no atom moved. All the others leave it out. In our tests on six compounds, our DFT code and VASP differed by 0.01 eV per atom on average in the coupling's effect on the formation energy. The states vary steeply with energy near the Fermi level, so their average can be far from the density at that level itself.", "Through its 3 C, Lu shares edges with 3 Lu, and corners with 9 Lu (Lu–C–Lu 94 to 180°). That count leaves out Tl.", "The relaxed crystal is itself among the listed phases, one built by analogy.", "No lower state came from starting with parallel or opposed spins. The relaxation ended with a net 0.11 μB in its cell of 8 atoms, which counts as only a trace, so the final run had no spin."]}, "run_times": {"relaxation_and_ground_state": ["Our DFT code, r²SCAN single point, 8 runs (8 atoms): from 11 s (300 k-points, light settings) to 39 s (784 k-points) on 4 vCPUs (Intel Xeon), summing to 3.1 min.", "Our DFT code, r²SCAN single point, 3 runs (spin-polarised, light settings): from 16 s (16 atoms, 150 k-points) to 38 s (32 atoms, 108 k-points) on 16 vCPUs (Intel Xeon), summing to 74 s.", "Our DFT code, r²SCAN relaxation, 2 runs (8 atoms, 363 k-points, spin-polarised): 16 s (5 steps) and 21 s (6 steps) on 16 vCPUs (Intel Xeon).", "Our DFT code, r²SCAN single point with band energies (8 atoms, 363 k-points, bands at 144 k-points): 37 s on 4 vCPUs (Intel Xeon).", "Our DFT code, r²SCAN single point with density of states (8 atoms, 128 k-points, 1,024-point k-mesh for the density of states): 20 s on 4 vCPUs (Intel Xeon).", "Our DFT code, r²SCAN+SOC single point with density of states (8 atoms, 128 k-points, 1,024-point k-mesh for the density of states): 19 s on 16 vCPUs (Intel Xeon).", "Together these used 51 vCPU-minutes."]}}